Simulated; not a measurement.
{"formula": "Ca4C3S", "space_group": "R3m", "property": "plasma frequency and Fermi velocity", "method": {"name": "r²SCAN+rVV10", "program": "The DFT code and BoltzTraP2 26.3.1", "known_error": "In our tests on 28 metals, its plasma frequencies missed the measured ones by 13% in the median and were mostly too high, most of all in the magnets Fe and FeSn, at 1.7 and 2.6 times the measured."}, "notes": ["BoltzTraP2 interpolated the bands from 338 irreducible k-points. The sums over the Fermi surface are at 300 K, without spin–orbit coupling. The plasma frequency is Drude's, unscreened. All electrons are taken to have one mean free path λ, which isn't calculated. Correlations that make electrons heavier are left out.", "These are the figures of the magnetic order that is given, and can change much with that order."], "caution": "Some of these results are doubtful; see the notes after them.", "structure": {"cell": {"a": 4.017, "c": 36.517}, "sites": [["Ca", "3a", 0, 0, 0], ["Ca", "3a", 0, 0, 0.1518], ["Ca", "3a", 0, 0, 0.4105], ["Ca", "3a", 0, 0, 0.5767], ["C", "3a", 0, 0, 0.7055], ["C", "3a", 0, 0, 0.7419], ["C", "3a", 0, 0, 0.7785], ["S", "3a", 0, 0, 0.2864]], "relaxed_in": "r²SCAN+rVV10", "starting_structure": "a calculated one from the Open Quantum Materials Database"}, "values": {"plasma_frequency_eV": 0.53, "rms_fermi_velocity_1e5_m_per_s": 2.06, "resistivity_times_mean_free_path_1e-16_ohm_m2": 382, "lowest_plasma_frequency_eV": 0.36, "highest_plasma_frequency_eV": 0.6, "resistivity_times_mean_free_path_along_best_axis_1e-16_ohm_m2": 298, "resistivity_times_mean_free_path_along_worst_axis_1e-16_ohm_m2": 862, "spin_polarisation_of_current_percent": 100}, "ground_state": {"method": "r²SCAN+rVV10", "program": "dft", "energy_above_hull_meV_per_atom": null, "magnetic_order": "ferrimagnetic", "kind_of_order_is_decided_in_this_method": false}, "notes_on_the_results": {"notes": ["The plasma frequency is 0.60 eV in the ab plane and 0.36 along c, with a root mean square of 0.53.", "The resistivity times λ is 298 × 10⁻¹⁶ Ω m² in the ab plane and 862 along c, with a harmonic mean of 382.", "The mean plasma frequency is 0.02 eV for the spin of the positive moments and 0.53 eV for the spin of the negative moments, which add in squares. In these sums the two spins have 0.00 and 0.05 states per eV and atom. With one relaxation time, the current's spin polarisation is 100%, in favour of the spin of the negative moments.", "In this method it has few carriers, whose number rests on a slight overlap of the bands, so these figures are only rough.", "The remaining notes are on the crystal's structure and ground state.", "The magnetic order is undecided, since the lowest states are too close to rank with confidence. The spin density's absolute value adds up to 0.89 μB per formula unit, and the moments within atomic spheres, without their signs, to 0.13. Before it's relaxed, this state lies 5.8 meV per atom below the one without spin, and 5.8 on a finer k-mesh. DFT often gives a metal weak moments that the real one lacks, so this one's may not be real.", "The lowest antiferromagnetic state lies 0.1 meV per atom above this one, with the full k-points and before either is relaxed.", "The energy above the hull has no value, since the competing phases weren't searched for spins that no one atom holds, which could lower them too. The crystal's state without spin lies at least 101 meV per atom above the hull, by our list of measured and predicted phases in the same method, and perhaps much more."]}, "run_times": {"this_property": ["r²SCAN+rVV10 single point with band energies, 5 runs (8 atoms, 722 k-points, spin-polarised): from 2.9 min (bands at 49 k-points) to 4.8 min (bands at 320 k-points) on 4 vCPUs (Intel Xeon), summing to 17 min.", "BoltzTraP2, band interpolation and Boltzmann transport, 3 runs (8 atoms, 4 bands): from 3 s (338 irreducible k-points) to 4 s (140 irreducible k-points) on 4 vCPUs (AMD EPYC), summing to 11 s.", "Together these used 68 vCPU-minutes."]}}